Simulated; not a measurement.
{"formula": "GeTe", "space_group": "R3m", "property": "the elastic constants, and the bulk, shear and Young's moduli, in a hybrid", "method": {"name": "small strains in a hybrid, starting from the crystal as relaxed in HSEsol", "program": "dft", "run_in": "HSEsol", "as_run": ["The DFT code strained the relaxed crystal in HSEsol. Its stresses are corrected for a coarse k-mesh by runs of r²SCAN."], "by_quantity": ["bulk modulus: HSEsol, Hill's mean"], "in_general": "The crystal is strained slightly along each independent direction, in the hybrid that relaxed it and its own magnetic order. Each cell's atoms are relaxed on a coarse k-mesh, and r²SCAN's change of stress on a fine one corrects for that, except in a magnetic or correlated insulator, or where a strain nearly closes r²SCAN's gap. The moduli are Hill's means at 0 K. The DFT code relaxes the crystal and each strained cell's atoms, and gives the stresses. Our own scripts combine them and fit the constants."}, "notes": ["The DFT code strained the relaxed crystal in HSEsol. Its stresses are corrected for a coarse k-mesh by runs of r²SCAN."], "caution": "Some of these results are doubtful; see the notes after them.", "values": {"bulk_modulus_in_GPa": 42, "shear_modulus_in_GPa": 33, "Young's_modulus_in_GPa": 78}, "structure": {"cell": {"a": 4.142, "c": 10.71}, "sites": [["Ge", "3a", 0, 0, 0], ["Te", "3a", 0, 0, 0.4684]], "relaxed_in": "HSEsol", "starting_structure": "a calculated one from the Materials Project"}, "notes_on_the_results": {"notes": ["Elastic constants in GPa (atoms relaxed under strains of about 1%, x along a and y in the plane of a and b): C₁₁ = 107, C₁₂ = 20.1, C₁₃ = 24.0, C₃₃ = 49.3, C₄₄ = 41.9, C₁₄ = −22.8.", "A polycrystal, by Hill's mean: bulk modulus 41.9 GPa, shear modulus 32.8 GPa, Young's modulus 78.1 GPa, Poisson's ratio 0.19. The crystal is so anisotropic that the mean is only a rough guide, since Reuss's and Voigt's bounds put the shear modulus between 27.2 and 38.4 GPa.", "Held at HSEsol's lattice and not its own, and with its atoms relaxed, r²SCAN gives a bulk modulus of 42.8 GPa and a shear modulus of 31.9 GPa."]}, "run_times": {"this_calculation": ["r²SCAN relaxation in a fixed cell for the elastic constants, 5 runs (2 atoms, 1,024 k-points): from 8 s (4 steps) to 18 s (5 steps) on 4 vCPUs (AMD EPYC), summing to 70 s.", "HSEsol relaxation in a fixed cell for the elastic constants, 4 runs (2 atoms, 196 k-points): from 51 s (3 steps) to 3.2 min (4 steps) on 16 vCPUs (AMD EPYC), summing to 7.0 min.", "r²SCAN single point for the elastic constants, 8 runs (2 atoms): from 4 s to 10 s (both of those: 196 k-points) on 4 vCPUs, summing to 53 s.", "Together these used 2.0 vCPU-hours."]}}